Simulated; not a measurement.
{"formula": "KNa2CuO2", "space_group": "I4mm", "property": "elastic stiffness", "method": {"name": "r²SCAN, from the stresses under strains of about 1% with the atoms relaxed, at 0 K", "program": "dft", "known_error": "In our tests of r²SCAN on semiconductors and insulators without moments, the bulk modulus was typically 6% from the measured one (167 crystals), and the shear modulus 4%, mostly too high (57)."}, "notes": ["The constants are the independent ones, in Voigt's notation, with x along a and y in the plane of a and b.", "The remaining notes are on the crystal's structure and ground state.", "A real form can lie above another if it is made at high pressure or temperature. DFT can also misrank two forms, as r²SCAN puts rutile above anatase, and hcp Co above bcc.", "r²SCAN binds monovalent Cu in oxides too weakly against divalent Cu and the metal, by about 0.1 eV for each Cu atom in our test against measurement. So it makes Cu₂O unstable against CuO and Cu, though the real one is stable.", "r²SCAN puts Cu's and Ag's filled d levels too high, so such a compound's gap is typically 0.8 to 1.5 eV too narrow, and can close."], "caution": "The crystal's structure or ground state is in some doubt; see the notes after the results.", "structure": {"cell": {"a": 4.355, "c": 10.601}, "sites": [["K", "2a", 0, 0, 0], ["Na", "4b", 0, 0.5, 0.2035], ["Cu", "2a", 0, 0, 0.4288], ["O", "2a", 0, 0, 0.2606], ["O", "2a", 0, 0, 0.5978]], "relaxed_in": "r²SCAN", "starting_structure": "a calculated one from the Materials Project"}, "values": {"bulk_modulus_GPa": null, "shear_modulus_GPa": null, "young_modulus_GPa": null, "poisson_ratio": null, "elastically_stable": null, "elastic_constants_GPa": {"C11": 79.4, "C12": 15.2, "C13": 36.7, "C33": 56.4, "C44": -0.3, "C66": 25.7}, "density_g_per_cm3": 2.98}, "ground_state": {"method": "r²SCAN", "program": "dft", "energy_above_hull_meV_per_atom": 7, "magnetic_order": "none"}, "notes_on_the_results": {"notes": ["No moduli are given, since the strain ε₄ costs too little to tell whether the crystal is mechanically stable.", "The remaining notes are on the crystal's structure and ground state.", "The crystal lies 7 meV per atom above another structure of this formula, one from Alexandria in space group Pnnm."]}, "run_times": {"this_property": ["r²SCAN relaxation in a fixed cell for the elastic constants, 5 runs (6 atoms, 200 k-points): from 10 s (2 steps) to 31 s (4 steps) on 4 vCPUs (AMD EPYC), summing to 2.1 min."]}}